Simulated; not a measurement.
{"reaction": "Si(NMe2)3(NiPr2) → Si(NHiPr)(NMe2)3 + propene", "what": "Loss of an alkene from NiPr2 in (diisopropylamino)tris(dimethylamino)silane, in the gas", "ligands": {"NMe2": "dimethylamido", "NiPr2": "diisopropylamido", "NHiPr": "isopropylamido"}, "about": "Each species is calculated as one uncharged molecule in vacuum, in its lowest form found, whatever its form in a real solid, liquid or vapour. Molecules are chosen to fill series, and some have never been made.", "series": ["Loss of an alkene from NiPr2 in M(NMe2)3(NiPr2), in the gas", "Loss of an alkene from X in Si(NMe2)3X, in the gas", "Loss of an alkene from NiPr2 in Si(NiPr2)Z3, in the gas"], "method": {"program": "The DFT code, in Gaussian basis sets, with all electrons and scalar relativity (X2C).", "structures": "Shapes, conformers and spins were searched with the learned potential OrbMol-v2. The lowest few of each spin were then relaxed in PBE0-D3(BJ), which also gave the harmonic vibrations. That used x2c-TZVPPall on C and H, and the energies' basis on other atoms.", "energies": "Single points on those structures, each with a search for lower electronic states, in x2c-TZVPPall (quadruple zeta from K on) with added diffuse functions, and with no counterpoise correction. Open shells are unrestricted, and so is a singlet where that lowers it. Each species has the spin that is lowest in ωB97M-V, which is the main method. ωB97M(2) is a double hybrid.", "CCSD(T)": "On restricted Hartree–Fock orbitals, in x2c-TZVPPall, plus MP2's change on going to x2c-QZVPPall with added diffuse functions. Hf to Hg instead have cc-pwCVTZ-PP and cc-pwCVQZ-PP, with core potentials. The valence is correlated, with any shells just under it, and the rest is frozen. It isn't extrapolated to a complete basis.", "thermal_terms": "An ideal gas at 1 bar, of rigid rotors with PBE0-D3(BJ)'s unscaled harmonic vibrations. The entropy of modes under about 100 cm⁻¹ is damped by Grimme's formula. Only one conformer counts, so entropies and free energies of floppy molecules are rough. All the methods share these terms, and the spin–orbit shift.", "charges_and_bond_orders": "Intrinsic charges and spin populations come from the DFT code's own form of intrinsic atomic orbitals, and bond orders are Wiberg–Mayer indices in similar orbitals.", "spin_orbit_coupling": "Only degenerate radicals' first-order lowering is counted, from their PBE0 orbitals, or for a free atom from the DFT code's built-in PBE atom."}, "check_against_measurements": "This kind of step is unchecked, as the check had no such case. On 16 measured enthalpies of reductive elimination (of H2, CH4, SiH4 or a halogen, mostly from groups 13 and 14), ωB97M-V is off by a mean of 11 kJ/mol (3.7%), and passes the marks that were set beforehand.", "check_of_the_search": "Of 139 random reactions that were searched again, with 2.5 times the effort and other random starts, 0 of 263 species and 2 of 32 saddles came out over 4 kJ/mol lower. The largest fall in a barrier was 41 kJ/mol (13%). The reaction enthalpies moved by a mean of 0.1 kJ/mol (0.04%). That leaves out 1 whose repeat hadn't ended.", "products_less_reactants": {"enthalpy_at_298_K_kJ_per_mol": {"ωB97M-V": 50.3, "PBE0-D3(BJ)": 55.8, "r²SCAN-D4": 45.6, "ωB97M(2)": 50.5, "CCSD(T)": 47.4}, "agreement": "The 5 values agree on its sign. They span 10 kJ/mol, or 20% of ωB97M-V's.", "its_parts_kJ_per_mol": {"ωB97M-V electronic energy": 62.0, "spin–orbit shift": 0.0, "PBE0-D3(BJ) zero-point energy": -15.8, "heating to 298 K": 4.1}, "PBE0-D3(BJ)_entropy_at_298_K_J_per_mol_K": 208, "ωB97M-V_Gibbs_energy_at_1_bar_kJ_per_mol": {"298 K": -12, "500 K": -53, "700 K": -93}, "D3(BJ)_dispersion's_part_of_PBE0's_value_kJ_per_mol": 32.7}, "barrier": {"path": "One step, in the reactant's spin, in which a hydrogen moves from the alkyl group's second carbon to the ligand's donor atom, whose bond to that group breaks. No other mechanism was searched, and one may be faster.", "search": "It's the lowest found in 48 tries with the learned potential OrbMol-v2, refined in PBE0-D3(BJ). Only the potential's own saddle, which lies close by, was followed downhill to both sides.", "check_against_measurements": "This kind of step is unchecked, as the check had no such case. A check on 9 measured activation energies (of β-hydride elimination from alkyls of B, Al and Ga, and of the decay of SiH4, Si2H6 and GeH4) missed its marks, as only 5 gave a saddle in PBE0. With ωB97M-V added for such saddles, 9 of the same cases give one, and ωB97M-V is off by a mean of 10 kJ/mol (6.3%), and most on Si2H6, whose saddle lies under its products. Its changes between like molecules are 83% off, and too few are clear for a verdict.", "from_the_separate_reactants_to_the_saddle_without_tunnelling": {"enthalpy_at_298_K_kJ_per_mol": {"ωB97M-V": 289.9, "PBE0-D3(BJ)": 285.7, "r²SCAN-D4": 280.3, "ωB97M(2)": 291.9, "CCSD(T)": 291.2}, "agreement": "The 5 values agree on its sign. They span 12 kJ/mol, or 4% of ωB97M-V's.", "its_parts_kJ_per_mol": {"ωB97M-V electronic energy": 304.3, "spin–orbit shift": 0.0, "PBE0-D3(BJ) zero-point energy": -13.6, "heating to 298 K": -0.8}, "PBE0-D3(BJ)_entropy_at_298_K_J_per_mol_K": -6, "ωB97M-V_Gibbs_energy_at_1_bar_kJ_per_mol": {"298 K": 292, "500 K": 293, "700 K": 294}, "D3(BJ)_dispersion's_part_of_PBE0's_value_kJ_per_mol": -4.1}, "saddle_in_PBE0-D3(BJ)": {"imaginary_wavenumber_cm⁻¹": 855, "breaking": [{"bond": "C–H", "length_Å": 1.729, "order": 0.26}, {"bond": "N–C", "length_Å": 1.585, "order": 0.83}], "forming": [{"bond": "N–H", "length_Å": 1.129, "order": 0.58}], "moving_hydrogen's_intrinsic_charge_e": 0.29, "centre's_intrinsic_charge_e": 1.47, "atoms_Å": "Si 0.000 0.000 0.000; C -0.434 0.936 2.620; N -0.670 1.021 1.202; C -1.171 2.319 0.808; H 0.166 0.065 2.869; H -1.372 0.883 3.189; H 0.111 1.821 2.976; H -2.140 2.535 1.273; H -1.294 2.381 -0.273; H -0.477 3.116 1.109; C 0.315 -2.168 1.781; N 0.827 -1.304 0.748; C 2.082 -1.786 0.219; H 0.187 -3.198 1.419; H -0.650 -1.829 2.148; H 1.004 -2.212 2.635; H 2.451 -1.121 -0.561; H 1.977 -2.791 -0.213; H 2.843 -1.843 1.007; C 1.197 0.975 -2.409; N 1.052 0.923 -0.974; C 2.091 1.650 -0.282; H 0.339 0.537 -2.926; H 1.284 2.018 -2.735; H 2.104 0.452 -2.747; H 2.100 2.703 -0.590; H 3.088 1.238 -0.487; H 1.935 1.618 0.799; C -2.858 -1.633 0.516; C -2.673 -0.886 -0.789; C -3.476 0.401 -0.796; N -1.252 -0.628 -1.155; C -0.662 -1.737 -2.122; C -0.946 -3.154 -1.674; C -1.185 -1.235 -3.433; H -3.911 -1.895 0.635; H -2.280 -2.554 0.552; H -2.576 -1.003 1.362; H -3.052 -1.498 -1.612; H -4.538 0.163 -0.711; H -3.326 0.948 -1.727; H -3.212 1.042 0.043; H 0.417 -1.573 -2.059; H -0.446 -3.821 -2.377; H -2.010 -3.390 -1.718; H -0.573 -3.380 -0.672; H -0.449 -1.291 -4.237; H -2.096 -1.752 -3.747; H -1.360 -0.095 -2.144"}}, "rates": {"method": "Transition-state theory for this one path, with no tunnelling or recrossing. It's capped where the step or its reverse would outrun the collisions of hard spheres 5 Å across. It's the forward rate alone, in the high-pressure limit, so a small molecule at a reactor's pressure can be far slower, and a surface far faster. The rates aren't checked against measurements, and an error of 10 kJ/mol changes one 8-fold at 300 °C. The methods share their entropies, whose error can be tenfold too, and isn't in the spread.", "200 °C": {"log10_of_the_rate_per_s": {"ωB97M-V": -19.3, "PBE0-D3(BJ)": -18.8, "r²SCAN-D4": -18.2, "ωB97M(2)": -19.5, "CCSD(T)": -19.5}, "spread_across_methods_in_powers_of_ten": 1.3, "in_ωB97M-V": {"set_by": "the saddle", "ΔH_kJ_per_mol": 290, "log10_of_the_prefactor_of_exp(−ΔH/RT)_per_s": 12.7}}, "300 °C": {"log10_of_the_rate_per_s": {"ωB97M-V": -13.6, "PBE0-D3(BJ)": -13.3, "r²SCAN-D4": -12.8, "ωB97M(2)": -13.8, "CCSD(T)": -13.8}, "spread_across_methods_in_powers_of_ten": 1.1, "in_ωB97M-V": {"set_by": "the saddle", "ΔH_kJ_per_mol": 290, "log10_of_the_prefactor_of_exp(−ΔH/RT)_per_s": 12.8}}, "400 °C": {"log10_of_the_rate_per_s": {"ωB97M-V": -9.6, "PBE0-D3(BJ)": -9.3, "r²SCAN-D4": -8.9, "ωB97M(2)": -9.8, "CCSD(T)": -9.8}, "spread_across_methods_in_powers_of_ten": 0.9, "in_ωB97M-V": {"set_by": "the saddle", "ΔH_kJ_per_mol": 289, "log10_of_the_prefactor_of_exp(−ΔH/RT)_per_s": 12.8}}}, "species": [{"species": "Si(NMe2)3(NiPr2)", "name": "(diisopropylamino)tris(dimethylamino)silane", "formula": "C12H32N4Si", "spin": "singlet", "starts_relaxed": {"by the learned potential": 48, "by DFT, until clearly higher": 1}, "in_PBE0-D3(BJ)": {"bonds_to_the_centre": [{"ligand": "NMe2", "count": 3, "distances_Å": {"Si–N": 1.728}, "bond_order": 0.8, "relaxed_force_constant_N_per_m": 398, "ligand's_intrinsic_charge_e": -0.38}, {"ligand": "NiPr2", "count": 1, "distances_Å": {"Si–N": 1.732}, "bond_order": 0.84, "relaxed_force_constant_N_per_m": 391, "ligand's_intrinsic_charge_e": -0.34}], "angles_degrees": {"N–Si–N": [103, 105, 110, 111, 113, 115]}, "centre's_charge_e": {"intrinsic": 1.47, "Bader": 3.15}, "dipole_moment_D": 0.29, "highest_filled_level_eV": -5.77, "orbital_gap_eV": 5.53, "zero_point_energy_kJ_per_mol": 1171.7, "entropy_at_298_K_J_per_mol_K": 654, "strongest_harmonic_infrared_bands_[cm⁻¹,km/mol]": [[1022, 347], [1328, 204], [2967, 166], [2975, 455], [3004, 324]], "atoms_Å": "Si 0.000 0.000 0.000; C -0.634 0.186 2.702; N -0.550 0.826 1.416; C -1.110 2.150 1.431; H -0.113 -0.769 2.700; H -1.674 0.002 3.012; H -0.173 0.812 3.477; H -2.188 2.148 1.654; H -0.966 2.641 0.470; H -0.625 2.767 2.200; C 0.905 -2.415 1.091; N 1.191 -1.178 0.416; C 2.604 -0.940 0.280; H 1.286 -3.280 0.528; H -0.169 -2.549 1.217; H 1.367 -2.453 2.089; H 2.788 -0.051 -0.318; H 3.094 -1.786 -0.220; H 3.100 -0.807 1.253; C 0.694 1.304 -2.379; N 0.700 1.260 -0.943; C 1.558 2.263 -0.366; H -0.020 0.588 -2.776; H 0.404 2.301 -2.739; H 1.682 1.079 -2.808; H 1.216 3.276 -0.622; H 2.593 2.174 -0.727; H 1.573 2.177 0.721; C -3.369 -0.561 0.398; C -2.630 -0.435 -0.929; C -2.787 0.957 -1.525; N -1.233 -0.871 -0.849; C -0.940 -2.105 -1.583; C -1.761 -3.295 -1.093; C -1.094 -1.969 -3.096; H -4.433 -0.349 0.267; H -3.267 -1.569 0.800; H -2.972 0.137 1.134; H -3.124 -1.119 -1.624; H -3.844 1.221 -1.604; H -2.347 1.004 -2.521; H -2.301 1.713 -0.908; H 0.111 -2.326 -1.386; H -1.420 -4.213 -1.576; H -2.822 -3.180 -1.329; H -1.671 -3.425 -0.015; H -0.885 -2.923 -3.584; H -2.109 -1.677 -3.375; H -0.405 -1.230 -3.504"}}, {"species": "Si(NHiPr)(NMe2)3", "name": "tris(dimethylamino)(isopropylamino)silane", "formula": "C9H26N4Si", "spin": "singlet", "starts_relaxed": {"by the learned potential": 44, "by DFT, until clearly higher": 2}, "in_PBE0-D3(BJ)": {"bonds_to_the_centre": [{"ligand": "NHiPr", "count": 1, "distances_Å": {"Si–N": 1.715}, "bond_order": 0.83, "relaxed_force_constant_N_per_m": 411, "ligand's_intrinsic_charge_e": -0.36}, {"ligand": "NMe2", "count": 3, "distances_Å": {"Si–N": 1.72}, "bond_order": 0.8, "relaxed_force_constant_N_per_m": 414, "ligand's_intrinsic_charge_e": -0.38}], "angles_degrees": {"N–Si–N": [104, 105, 111, 112, 113]}, "centre's_charge_e": {"intrinsic": 1.49, "Bader": 3.16}, "dipole_moment_D": 0.29, "highest_filled_level_eV": -5.85, "orbital_gap_eV": 5.59, "zero_point_energy_kJ_per_mol": 946.5, "entropy_at_298_K_J_per_mol_K": 597, "strongest_harmonic_infrared_bands_[cm⁻¹,km/mol]": [[1023, 381], [1330, 214], [2966, 198], [2974, 429], [3007, 309]], "atoms_Å": "Si 0.000 0.000 0.000; C 3.414 2.101 -0.380; C 2.521 0.953 -0.821; C 2.666 0.685 -2.315; N 1.147 1.201 -0.426; H 4.458 1.916 -0.638; H 3.342 2.253 0.698; H 3.110 3.030 -0.874; H 2.840 0.054 -0.284; H 2.035 -0.153 -2.617; H 2.358 1.563 -2.891; H 3.700 0.454 -2.581; H 0.814 2.113 -0.701; C 0.891 -1.304 2.272; N 0.738 -1.306 0.841; C 1.514 -2.330 0.191; H 0.620 -2.279 2.697; H 1.924 -1.089 2.582; H 0.243 -0.553 2.724; H 1.205 -3.332 0.519; H 2.588 -2.237 0.408; H 1.386 -2.277 -0.891; C -1.396 -2.011 -1.346; N -0.736 -0.732 -1.374; C -1.048 0.031 -2.554; H -2.489 -1.915 -1.427; H -1.068 -2.646 -2.180; H -1.174 -2.533 -0.415; H -0.776 -0.521 -3.463; H -2.119 0.270 -2.624; H -0.492 0.969 -2.560; C -2.512 0.388 1.075; N -1.150 0.843 0.960; C -0.811 1.846 1.936; H -3.214 1.227 0.990; H -2.708 -0.104 2.040; H -2.746 -0.323 0.283; H -1.435 2.741 1.815; H -0.960 1.489 2.967; H 0.232 2.141 1.829"}}, {"species": "propene", "name": "propene", "formula": "C3H6", "smiles": "C=CC", "spin": "singlet"}], "run_times": ["search over shapes, conformers and spins, with the learned potential OrbMol-v2, 3 runs (9 to 49 atoms): 18 to 420 s each on 4 vCPUs (AMD EPYC, Intel Xeon).", "PBE0-D3(BJ) relaxations and vibrations, in the DFT code, 2 runs (40 to 49 atoms): 326 to 583 s each on 16 vCPUs (AMD EPYC).", "single points in four functionals, with PBE0's charges and bond orders, in the DFT code, 3 runs (40 to 49 atoms): 285 to 585 s each on 16 vCPUs (AMD EPYC).", "PBE0-D3(BJ) relaxations and vibrations, in the DFT code (9 atoms): 12 s on 4 vCPUs (AMD EPYC).", "single points in four functionals, with PBE0's charges and bond orders, in the DFT code (9 atoms): 27 s on 4 vCPUs (AMD EPYC).", "CCSD(T) in a triple-zeta basis, and MP2 in a quadruple-zeta one, in the DFT code, 3 runs (40 to 49 atoms): 86 to 273 s each on one H200.", "CCSD(T) in a triple-zeta basis, and MP2 in a quadruple-zeta one, in the DFT code (9 atoms): 7 s on 8 vCPUs (AMD EPYC).", "search for the saddle point, with the learned potential OrbMol-v2 (49 atoms): 2,669 s on 4 vCPUs (AMD EPYC).", "PBE0-D3(BJ) saddle search and vibrations, in the DFT code (49 atoms): 568 s on 16 vCPUs (AMD EPYC)."]}